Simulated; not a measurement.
{"formula": "TmMnO3", "space_group": "Pnma", "property": "electronic permittivity and Born charges", "method": {"name": "HSE06 perturbation theory, with the ions held, on the structure from r²SCAN+U (U = 1.7 eV on Mn), in its magnetic order", "program": "our DFT code", "known_error": "In our tests of HSE06 on 15 magnetic insulators, beside four in which it gave no value or didn't finish, the electronic permittivity was typically 6% from the measured one, and no crystal's mean error was much over 10%, except in two compounds of Eu, whose values were 20 and 51% too high, but no tested crystal had 4f in the core."}, "notes": ["The indices and the reflectance, at normal incidence, hold well below the gap and above the vibrations, and the polarisability is by Clausius and Mossotti's relation. A single permittivity is a mean over directions, and the single index and the reflectance follow from the mean electronic permittivity. The principal indices are listed lowest first, and the birefringence is their spread.", "Tensors have x along a and y in the plane of a and b, and a Born tensor is that of the atom at its site's listed position, with a row for each direction of the field. An element's sites are numbered in the structure's order.", "The structure's stability wasn't tested in HSE06.", "The remaining notes are on the crystal's structure and ground state.", "A real form can lie above another if it is made at high pressure or temperature. DFT can also misrank two forms, as r²SCAN puts rutile above anatase, and hcp Co above bcc.", "Tm is calculated as trivalent, with its 4f electrons held in the core, so their moment and levels are left out. Its PAW file is pslibrary's, regenerated with an added f projector that was set by agreement with VASP.", "Tm's empty 4f level may really lie below the conduction band, and narrow the gap.", "In our tests on oxides, the gap in r²SCAN with a U missed measured ones by 0.5 eV on average, and was about as often too wide as too narrow.", "r²SCAN+U can choose the wrong magnetic order, or give one to a crystal that really has none."], "caution": "Some of these results are doubtful; see the notes after them.", "values": {"electronic_permittivity": 4.89, "refractive_index": 2.21, "principal_refractive_indices": [2.18, 2.186, 2.264], "birefringence": 0.085, "reflectance_below_the_gap": 0.142, "electronic_polarisability_Å3_per_formula_unit": 7.42, "electronic_permittivity_tensor": [[4.75, 0, 0], [0, 4.78, 0], [0, 0, 5.13]], "born_charges_e": [{"site": "Tm", "mean": 3.76, "tensor": [[3.7, 0, -0.13], [0, 3.61, 0], [0.6, 0, 3.97]]}, {"site": "Mn", "mean": 3.36, "tensor": [[3.11, -0.28, -0.28], [-0.37, 3.44, -0.29], [0.01, 0.28, 3.54]]}, {"site": "O1", "mean": -2.33, "tensor": [[-1.86, 0, -0.19], [0, -3.09, 0], [-0.16, 0, -2.05]]}, {"site": "O2", "mean": -2.4, "tensor": [[-2.48, 0.06, 0.55], [0.08, -1.98, 0.08], [0.29, 0.13, -2.73]]}]}, "structure": {"cell": {"a": 5.778, "b": 7.32, "c": 5.205}, "sites": [["Tm", "4c", 0.0856, 0.25, 0.4806], ["Mn", "4a", 0, 0, 0], ["O", "4c", 0.4546, 0.25, 0.6239], ["O", "8d", 0.1713, 0.5581, 0.6978]], "relaxed_in": "r²SCAN+U (U = 1.7 eV on Mn)", "starting_structure": "a calculated one from the Materials Project"}, "ground_state": {"method": "r²SCAN+U", "program": "our DFT code", "energy_above_hull_meV_per_atom": 30, "magnetic_order_without_4f_moments": "ferromagnetic"}, "notes_on_the_results": {"notes": ["Where the gap without exact exchange is narrow or closed, as it is here, HSE06's electronic permittivity can be far off.", "The remaining notes are on the crystal's structure and ground state.", "The crystal lies 30 meV per atom above another structure of this formula, one from the Materials Project in space group P6_3cm.", "The gap depends on the magnetic order: on the k-points of the final runs in r²SCAN+U, an order with opposed spins at +3.8 meV per Mn has a gap about 0.8 eV wider than the given order's."]}, "run_times": {"this_property": ["Our DFT code, HSE06 single point (20 atoms, 36 k-points, spin-polarised): 3.3 min on 16 vCPUs (Intel Xeon).", "Our DFT code, HSE06 DFPT permittivity and Born charges with their ground state (20 atoms, 36 k-points, 144-point k-mesh for the field's response in a reduced basis, 12-point k-mesh for the exact exchange in that response, spin-polarised): 2.5 h on 32 vCPUs (Intel Xeon).", "Together these used 79 vCPU-hours."]}}